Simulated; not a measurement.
{"formula": "V4Si4O13", "space_group": "P-1", "property": "magnetic ground state among collinear orders", "method": {"name": "r²SCAN+U (U = 1 eV on V)", "program": "dft", "known_error": "On oxides and halides with a U in our tests, it told rightly whether a magnet has a net moment or is an antiferromagnet in 158 of 184, missed measured ordered moments by 0.3 μB on average, and gave an order to 10 of 11 that really have none. Its competing phases and elements may have used one too. Put on one zero, their energies agreed within 0.13 meV per atom in nine of ten, but about one magnetic run in fifty ended in another state."}, "notes": ["The moments are spins alone, and a site's is that within a sphere whose radius is about 0.4 of its atom's shortest bond.", "A label such as V1 counts that element's sites, in the structure's order.", "In our tests on oxides, the gap in r²SCAN with a U missed measured ones by 0.5 eV on average, and was about as often too wide as too narrow."], "caution": "Some of these results are doubtful; see the notes after them.", "values": {"magnetic_order": "antiferromagnetic", "kind_of_order_is_decided_in_this_method": true, "net_moment_μB_per_formula_unit": 0.0, "site_moments_μB": {"V1": [2.14, -2.14], "V2": [1.56, -1.56], "V3": [1.69, -1.69], "V4": [2.21, -2.21]}, "list_of_orders": [{"order": "the ground state's order (spins opposed in all of the V4–V4 pairs at 3.22 Å, all of the V2–V2 pairs at 3.27 Å, none of the V1–V1 pairs at 3.32 Å and none of the V3–V3 pairs at 4.64 Å)", "energy_meV_per_magnetic_atom": -7.3}, {"order": "spins opposed in all of the V4–V4 pairs at 3.22 Å, all of the V2–V2 pairs at 3.27 Å, all of the V1–V1 pairs at 3.32 Å and none of the V3–V3 pairs at 4.64 Å", "energy_meV_per_magnetic_atom": -6.8}, {"order": "spins opposed in all of the V4–V4 pairs at 3.22 Å, all of the V2–V2 pairs at 3.27 Å, none of the V1–V1 pairs at 3.32 Å and all of the V3–V3 pairs at 4.64 Å", "energy_meV_per_magnetic_atom": -6.3}, {"order": "parallel spins", "energy_meV_per_magnetic_atom": 0}]}, "structure": {"cell": {"a": 6.806, "b": 7.714, "c": 9.962, "alpha": 68.47, "beta": 80.29, "gamma": 77.39}, "sites": [["V", "2i", 0.0787, 0.1952, 0.4881], ["V", "2i", 0.0703, 0.5506, 0.1263], ["V", "2i", 0.4183, 0.8035, 0.5105], ["V", "2i", 0.4188, 0.4589, 0.8799], ["Si", "2i", 0.118, 0.8534, 0.7899], ["Si", "2i", 0.2319, 0.8403, 0.2217], ["Si", "2i", 0.2321, 0.4186, 0.6682], ["Si", "2i", 0.432, 0.149, 0.2074], ["O", "2i", 0.001, 0.534, 0.6516], ["O", "2i", 0.021, 0.9745, 0.1687], ["O", "2i", 0.0746, 0.643, 0.8942], ["O", "2i", 0.1262, 0.8947, 0.6162], ["O", "2i", 0.206, 0.317, 0.8476], ["O", "2i", 0.2167, 0.7634, 0.3969], ["O", "2i", 0.2816, 0.6857, 0.1426], ["O", "2i", 0.3054, 0.2717, 0.5796], ["O", "2i", 0.3334, 0.8496, 0.8313], ["O", "2i", 0.3383, 0.364, 0.1108], ["O", "2i", 0.3795, 0.1011, 0.3829], ["O", "2i", 0.3948, -0.0172, 0.1598], ["O", "2i", 0.3994, 0.5531, 0.6537]], "relaxed_in": "r²SCAN+U (U = 1 eV on V)", "starting_structure": "a calculated one from the Materials Project"}, "ground_state": {"method": "r²SCAN+U", "program": "dft", "energy_above_hull_meV_per_atom": 78}, "notes_on_the_results": {"notes": ["By their coarse meshes of k-points, the list's energies can be several meV off.", "Spins are opposed in all of the V4–V4 pairs at 3.11 Å and in all of the V2–V2 pairs at 3.23 Å. The spins form (001) layers 2.3 to 3.5 Å apart, three up and three down.", "This is the lowest state found from 52 collinear starts. The list's distances and energies, per V, are from rougher runs with fewer k-points, on the structure relaxed from parallel spins. With the two compared states relaxed and with the full k-points, this state lies 10.3 meV per V below parallel spins. The list leaves out further states, from −5.8 up.", "The electrons with a U may settle in several states, and this is the lowest that a search found in this cell."]}}